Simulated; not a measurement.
{"material": "amorphous As₃₉S₄₀Se₂₁", "nominal_atomic_percent": {"As": 39.0, "S": 40.0, "Se": 21.0}, "how_its_cells_were_made": "A learned potential (a NEP) cooled 6 melts of about 100 atoms (starting temperature 1200 K) at 0.7 K/ps, under 0.3 GPa, and another, PET-MAD, annealed them. VASP, in r²SCAN+rVV10 without spin, then relaxed each glass's atoms and volume at 0 K. The melts were cooled under a load, which was chosen to bring six trial glasses near their measured densities. So fast a quench leaves more disorder than a real glass has, and the composition may really crystallise or unmix.", "cells": 6, "density": {"method": "The volume that VASP's r²SCAN+rVV10 gave after the learned potential's quench.", "known_error": "It was about 4% under the measured density in 32 chalcogenide glasses and films.", "g_per_cm3": 3.55}, "thermal_conductivity": {"method": "Calculated by the harmonic theory of Allen and Feldman, in r²SCAN+rVV10 without spin, by our plane-wave PAW DFT code. That relaxed each cell's atoms again at its volume, to 0.003 eV/Å, and found its force constants by perturbation theory, at 300 eV and Γ. They were interpolated to 4×4×4 wavevectors, with the long-ranged forces of the Born charges. A mode's diffusivity sums its couplings to the others by the heat flux, and we gave that sum's delta function a Gaussian's standard deviation of 0.49 to 0.52 meV, which is four spacings of the lower half of the modes. The modes have Bose–Einstein statistics, and the structure is frozen at every temperature. Anharmonicity, the long free paths of sound waves, any electrons' heat and a film's interfaces are left out.", "known_error": "It usually reads low, and it failed its check on changes. For about 35 chalcogenide glasses and films at room temperature, it gave a median of about 0.75 of the measured value, and 0.6 to 1.15 for eight in ten. Most bulk selenides read about 0.7, as did Ge₂Sb₂Te₅, the best-measured film, while one laboratory's films and two Te-rich glasses mostly read high. It followed the changes among bulk Ge–Ga–Se glasses, but among like tellurides it did worse than assuming none. Other temperatures are unchecked, and many such glasses soften or crystallise below 600 K.", "numerical_tests": "In tests on about ten chalcogenide cells, another k-point moved the value at 300 K by up to 4%, and the recommended 500 eV by about 1% at most. Leaving out the Born charges' forces lowered it by 2 to 6%. VASP's force constants, with our own sum, gave 7% more in one cell. Twice the atoms moved GeSe₂'s by −1 ± 3%.", "cautions": ["Some of these results are doubtful; see the notes after them."], "at_300_k_w_per_m_k": 0.162, "its_standard_error_over_the_cells": 0.003, "by_cell_at_300_k_w_per_m_k": {"1": 0.168, "2": 0.172, "3": 0.167, "4": 0.155, "5": 0.153, "6": 0.158}, "thermal_diffusivity_at_300_k_mm2_per_s": 0.117, "by_temperature_w_per_m_k": {"100 K": 0.14, "150 K": 0.151, "200 K": 0.157, "250 K": 0.16, "300 K": 0.162, "400 K": 0.164, "500 K": 0.165, "600 K": 0.166}, "notes_on_the_results": {"cautions": ["In cells 2 and 6, some interpolated modes away from Γ are imaginary, and are left out.", "Cell 6: It had an imaginary mode of 15.6 cm⁻¹ at Γ, and was pushed along that and relaxed again."]}}, "minimum_thermal_conductivity": {"method": "Cahill and Pohl's formula, for comparison, with the speeds of sound from Voigt's averages of VASP's r²SCAN+rVV10 elastic constants. For those a learned potential proposed how the ions follow a strain.", "known_error": "It reads high. For about 35 chalcogenides, the value at 300 K was a median 1.3 times the measured one, and 1.1 to 2.1 for eight in ten. Such cells' Young's moduli average about 14% under the measured ones, so the speeds are probably a little low.", "longitudinal_and_transverse_speeds_km_per_s": [2.38, 1.28], "at_300_k_w_per_m_k": 0.3, "at_high_temperature_w_per_m_k": 0.3}, "thermodynamics": {"method": "Our harmonic sums over the same r²SCAN+rVV10 modes of our DFT code, at constant volume.", "known_error": "They weren't checked against measurements. They leave out anharmonicity, expansion, the glass transition and the configurational entropy.", "heat_capacity_j_per_g_k": {"100 K": 0.257, "150 K": 0.322, "200 K": 0.358, "250 K": 0.379, "300 K": 0.391, "400 K": 0.405, "500 K": 0.412, "600 K": 0.416}, "vibrational_entropy_at_300_k_j_per_k_and_mole_of_atoms": 36.7, "zero_point_energy_mev_per_atom": 33.5}, "vibrations": {"method": "Our sums over the same harmonic r²SCAN+rVV10 modes and Allen–Feldman diffusivities of our DFT code, with the cells pooled. A participation ratio is 1 where all atoms share a mode's energy equally.", "known_error": "They weren't checked against measurements. In four cells of various glasses, VASP's wavenumbers agreed within about 5 cm⁻¹ (root mean square). So small a cell describes the lowest band poorly, and overstates a localised mode's participation ratio.", "columns": ["per cent of the modes", "their mean diffusivity in mm²/s", "per cent of the conductivity at 300 K", "their mean participation ratio at Γ", "per cent of the infrared intensity at Γ, by the Born charges of every cell"], "by_wavenumber_per_cm": {"0 to 50": [13.4, 0.334, 41.8, 0.44, 0.6], "50 to 100": [20.0, 0.175, 32.2, 0.43, 2.2], "100 to 150": [15.8, 0.089, 12.7, 0.33, 3.7], "150 to 200": [10.3, 0.033, 3.0, 0.16, 4.9], "200 to 250": [9.2, 0.023, 1.8, 0.09, 18.2], "250 to 300": [8.3, 0.028, 1.9, 0.09, 25.9], "300 to 350": [11.2, 0.053, 4.6, 0.13, 31.2], "350 to 400": [11.0, 0.026, 2.1, 0.11, 12.1], "400 to 450": [0.3, 0.004, 0.0, 0.03, 0.6], "450 to 500": [0.3, 0.002, 0.0, 0.02, 0.5], "500 to 550": [0.1, 0.0, 0.0, 0.02, 0.1]}}, "dielectric_response": {"method": "Perturbation theory in r²SCAN+rVV10 by our DFT code, on one shifted k-point, with the ions' part from the harmonic modes at Γ. One soft mode can dominate that part in a cell, so these are medians over every cell.", "known_error": "These weren't checked against measurements, and defect levels in a quenched cell's gap can inflate them. In 99 chalcogenide cells the electronic constant was a median 6% above that of a method in VASP, and the static one 9%. In cell 4, the program warned that the k-points may be too few for this response.", "electronic_dielectric_constant": 6.83, "static_dielectric_constant": 9.53, "mean_born_charges_e": {"As": 1.9, "S": -1.31, "Se": -1.02}}, "run_times": ["r²SCAN+rVV10 relaxation, perturbation theory with a field and Allen–Feldman sums in our DFT code, 6 runs (98 to 102 atoms): 640 to 2,005 s each on 16 vCPUs (AMD EPYC)."]}